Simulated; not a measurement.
{"formula": "RhTe", "space_group": "P6_3/mmc", "property": "phonon-limited electrical resistivity", "method": {"name": "Harmonic phonons and their coupling to the electrons by linear response in PBEsol, with spin–orbit coupling, and then the Boltzmann equation, whose result our own script scales to the converged plasma energy", "program": "dft", "known_error": "In our tests on 16 heavy metals it gave 0.6 to 1.3 times the measured resistivities, and typically 0.85 times."}, "notes": ["The mesh of phonons stands for a supercell 11 Å wide. The electrons' smearing of 0.4 eV, with which the phonons were calculated, can hide a weak charge-density wave. For the sums over the Fermi surface, the phonons and their coupling were interpolated onto a much denser mesh.", "The resistivity that is given without an axis is the inverse of the conductivity's mean over directions, the mean free path is a mean too, and the plasma energy a root mean square.", "In our tests on 19 superconductors, which were without spin–orbit coupling, λ in PBEsol missed the value inferred from experiment by a factor of 1.4 on average.", "It's in PBEsol since we don't run r²SCAN's linear response with spin–orbit coupling.", "The remaining notes are on the crystal's structure and ground state.", "A real form can lie above another if it is made at high pressure or temperature. DFT can also misrank two forms, as r²SCAN puts rutile above anatase, and hcp Co above bcc."], "caution": "Some of these results are doubtful; see the notes after them.", "structure": {"cell": {"a": 4.021, "c": 5.708}, "sites": [["Rh", "2a", 0, 0, 0], ["Te", "2c", "1/3", "2/3", 0.25]], "relaxed_in": "r²SCAN", "starting_structure": "a measured one from the Crystallography Open Database"}, "values": {"resistivity_300K_microohm_cm": 24, "resistivity_by_axis_300K_microohm_cm": {"a": 24, "c": 23}, "resistivity_rise_300K_percent_per_K": 0.35, "resistivity_77K_microohm_cm": 4.7, "resistivity_of_8nm_wire_along_best_of_three_axes_300K_microohm_cm": 35, "current_weighted_mean_free_path_300K_nm": 4.7, "drude_lifetime_300K_fs": 6.6, "electronic_thermal_conductivity_by_wiedemann_franz_300K_W_per_m_K": 30, "plasma_energy_eV": 5.5, "plasma_energy_by_axis_eV": {"a": 5.3, "c": 6.0}, "root_mean_square_fermi_speed_1e6_m_per_s": 0.62, "states_of_both_spins_at_fermi_level_per_eV_per_atom": 0.6, "electron_phonon_coupling_lambda": 0.65, "transport_electron_phonon_coupling": 0.66, "phonon_energy_below_which_half_of_the_transport_coupling_lies_meV": 11, "phonon_energy_below_which_half_of_the_resistivity_at_77K_lies_meV": 9.6}, "ground_state": {"method": "r²SCAN", "program": "dft", "energy_above_hull_meV_per_atom": 54, "magnetic_order": "none"}, "notes_on_the_results": {"notes": ["The values aren't for the structure given, but for the one to which it relaxes again in PBEsol without spin–orbit coupling, where its volume is 2.5% smaller.", "In μΩ cm, the resistivity is 1207 times the transport coupling, λ_tr, over the square of the plasma energy in eV, times 0.98 for how fully 300 K excites the phonons, and times 0.95 for the rest: the current favours the states that scatter least, and the bands change within kT of the Fermi level. The rise with temperature and the value at 77 K are by Ziman's formula, which at 77 K lay 10 to 80% above the full Boltzmann equation in our tests.", "The wire is a square one along c, the best of three directions at right angles, whose walls scatter every electron diffusely. Wires in other directions may differ: in our two tests on cubic metals, they gave up to 7% more in NiAl, and about twice as much in ReO₃.", "The mean free path isn't scaled to the converged plasma energy, and its convergence with the mesh for the Fermi surface wasn't checked. With an eighth of the points on the mesh for the Fermi surface, the resistivity comes out 1% lower, and changes by up to 2% along single directions, and the wire's differs by 2%. The full mesh's density of states is within 3% of the converged one. The phonons' own mesh wasn't refined. At q = (0.5, 0, 0) and q = (0.5, 0, 0.5) in the reciprocal axes of the cell that is given, where a distortion would double the primitive cell, the phonons are merely interpolated, so an instability there could be missed.", "The remaining notes are on the crystal's structure and ground state.", "The crystal lies 54 meV per atom above another structure of this formula, one built by analogy with a form of Rh₂SnTe, in space group P2_1/c."]}, "run_times": {"this_property": ["PBEsol single point (4 atoms, 144 k-points): 4 s on 4 vCPUs (AMD EPYC).", "PBEsol relaxation, 2 runs (4 atoms): 8 s (567 k-points, 7 steps) and 15 s (3,468 k-points, 4 steps) on 4 vCPUs.", "PBEsol+SOC DFPT electron–phonon coupling with its ground state, Boltzmann resistivity and Eliashberg equations (4 atoms, 486 k-points, 18-point q-mesh, 9,216-point fine k- and q-mesh): 18 min on 60 vCPUs (Intel Xeon).", "Together these used 18 vCPU-hours."]}}